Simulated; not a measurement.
{"formula": "Ce6RuBr10", "space_group": "P-1", "property": "Mössbauer parameters", "of": {"nucleus": "99Ru"}, "method": {"name": "r²SCAN", "program": "dft", "known_error": "In our tests its isomer shifts missed 11 measured ones by 0.06 mm/s on average, of a range of 1.9."}, "notes": ["The parameters are for atoms at rest. Velocities are for the γ ray of 89.4 keV. They are calculated without the U, on the structure and in the magnetic order that r²SCAN+U gave. The coupling is eQVzz, for the excited level's tabulated quadrupole moment Q of +231 mb (Stone, IAEA, INDC(NDS)-0833, 2021).", "The hyperfine field rests on the calculated magnetic order, leaves out its orbital and dipolar parts, which can be as large, and isn't given as a value. In our tests on two oxides, with parallel spins, it was 0.9 and 2.9 times the measured one.", "The isomer shift is against Ru metal, from the density at the nucleus by a straight line that is fitted to the measured shifts of 11 sites. Four of those are complex ions, which we calculated in salts of our own choice. We haven't compared this nucleus's calculated couplings with measured ones.", "Spin–orbit coupling is left out, which can move the gradients at and beside Ce. In our tests it moved some heavy elements' by next to nothing, and Bi's in Bi₂Se₃ by over half.", "The gradients are those of the magnetic state, whose order, uneven filling of the orbitals or slight distortion can give a site a gradient or an asymmetry that the structure's symmetry forbids.", "The gradient at Ru depends on how its open d shell is filled, which spin–orbit coupling, left out here, can change. In our tests on four salts of Fe with nearly degenerate d orbitals, the splittings were mostly 1.6 to 3 times too large.", "A range runs over a site's atoms, which the magnetic state makes differ.", "The remaining notes are on the crystal's structure and ground state.", "r²SCAN+U can choose the wrong magnetic order, or give one to a crystal that really has none."], "caution": "The crystal's structure or ground state is in some doubt; see the notes after the results.", "values": {"sites": {"Ru": {"isomer_shift_mm_per_s": 0.58, "quadrupole_coupling_mm_per_s": {"from": -1.77, "to": -1.48}, "Vzz_1e21_V_per_m2": {"from": -22.9, "to": -19.1}, "asymmetry": {"from": 0.11, "to": 0.14}, "Vzz_axis": "towards a neighbouring Ce", "contact_hyperfine_field_T": null}}}, "structure": {"cell": {"a": 7.762, "b": 9.489, "c": 9.501, "alpha": 109.51, "beta": 106.89, "gamma": 97.38}, "sites": [["Ce", "2i", 0.0257, 0.903, 0.7016], ["Ce", "2i", 0.1264, 0.759, 0.0481], ["Ce", "2i", 0.3827, 0.2011, 0.1534], ["Ru", "1a", 0, 0, 0], ["Br", "2i", 0.0904, 0.8293, 0.3715], ["Br", "2i", 0.1919, 0.6388, 0.7341], ["Br", "2i", 0.2555, 0.4618, 0.0832], ["Br", "2i", 0.3649, 0.283, 0.4713], ["Br", "2i", 0.4501, 0.0782, 0.8254]], "relaxed_in": "r²SCAN+U (U = 1 eV on Ce)", "starting_structure": "a guess, made by putting other elements into another crystal's structure, and relaxing or resizing it with learned potentials"}, "ground_state": {"method": "r²SCAN+U", "program": "dft", "energy_above_hull_meV_per_atom": 0, "magnetic_order": "antiferromagnetic", "kind_of_order_is_decided_in_this_method": false}, "notes_on_the_results": {"notes": ["At Ru the calculation gives a contact hyperfine field of −12.2 to +8.2 T, counted as positive along the crystal's net spin moment.", "By Löwdin's projections, Ru's d orbitals hold 7.34 electrons, and dxy + dx²−y² − (dxz + dyz)/2 − dz² is −0.02, with z along the axis of Vzz. These counts move charge from anions to cations, so they compare only between sites with like neighbours, and to about 0.03 electron. A positive imbalance makes Vzz more positive, but uneven p orbitals, which aren't counted, often outweigh it.", "The remaining notes are on the crystal's structure and ground state.", "One compound that might be among its lowest competing phases, Ce₃RuBr₃ (structure by analogy, space group P2_1/m, with 14 atoms in its primitive cell), went uncalculated, so the energy above the hull may be too low.", "The magnetic order is undecided, since the lowest states are too close to rank with confidence.", "The gap depends on the order: in r²SCAN+U and on the same k-points, another state, with a net moment of 8.0 μB per formula unit, has a gap that is 0.08 eV narrower.", "The electrons with a U may settle in several states, and this is the lowest that a search found in this cell.", "The crystal has moments on Ru, which has no U, and in our tests on such compounds the gap in r²SCAN+U was typically a third of HSE06's.", "The ground state leaves out spin–orbit coupling, which is strong on Ru, and can change or remove the moments, and with them the order and any gap."]}, "run_times": {"this_property": ["r²SCAN single point, 2 runs (34 atoms, spin-polarised): 30 min (40 k-points) and 53 min (12 k-points) on 16 vCPUs (Intel Xeon).", "r²SCAN single point (34 atoms, 40 k-points, spin-polarised): 41 min on 32 vCPUs (AMD EPYC).", "r²SCAN single point, with its SCF unconverged (34 atoms, 40 k-points, spin-polarised): 29 min on 16 vCPUs (Intel Xeon).", "r²SCAN single point with electric field gradients (34 atoms, 40 k-points, spin-polarised): 23 min on 16 vCPUs (Intel Xeon).", "Together these used 58 vCPU-hours."]}}